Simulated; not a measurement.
{"formula": "Y5Co4", "space_group": "C2/m", "property": "electric field gradients and quadrupole couplings", "method": {"name": "r²SCAN", "program": "dft", "known_error": "In our tests on 74 crystals, none a known magnet or with a U, 83 quadrupole couplings lay typically 10% from the measured ones, but small ones can be far off, and in four salts with nearly degenerate d orbitals Fe's Mössbauer splittings were mostly 1.6 to 3 times too large."}, "notes": ["The gradients are for atoms at rest. Vzz is the tensor's principal value of largest size. A coupling is the size of eQVzz/h, for the isotope's tabulated quadrupole moment Q (Stone, IAEA, INDC(NDS)-0833, 2021). A site's number counts its element's sites in the structure's order.", "The gradients are those of the magnetic state, whose order, uneven filling of the orbitals or slight distortion can give a site a gradient or an asymmetry that the structure's symmetry forbids. Where it makes a site's atoms differ, the largest is given. An NQR line leaves out the hyperfine field of that order, which would split it.", "The remaining notes are on the crystal's structure and ground state.", "r²SCAN puts the magnetic metals Cr, Fe and Co too low in energy beside many of their compounds, so one that has been made can seem unstable, most of all where that element is among its competing phases.", "r²SCAN can give a metal moments that are too large, or that the real one lacks, and can choose the wrong order."], "caution": "Some of these results are doubtful; see the notes after them.", "structure": {"cell": {"a": 10.606, "b": 4.173, "c": 9.501, "beta": 110.38}, "sites": [["Y", "2a", 0, 0, 0], ["Y", "4i", 0.1109, 0, 0.3952], ["Y", "4i", 0.2364, 0, 0.8227], ["Co", "4i", 0.4134, 0, 0.3901], ["Co", "4i", 0.4567, 0, 0.1773]], "relaxed_in": "r²SCAN", "starting_structure": "a calculated one from the Alexandria database"}, "values": {"sites": {"Y1": {"Vzz_1e21_V_per_m2": 11.7, "asymmetry": 0.15}, "Y2": {"Vzz_1e21_V_per_m2": 2.5, "asymmetry": 0.58}, "Y3": {"Vzz_1e21_V_per_m2": 3.27, "asymmetry": 0.69}, "Co1": {"Vzz_1e21_V_per_m2": -4.16, "asymmetry": 0.35, "Vzz_axis": "at 64° to its shortest bond (to Co)", "isotope": "59Co", "quadrupole_coupling_size_MHz": 42.3, "highest_NQR_line_MHz": 8.95}, "Co2": {"Vzz_1e21_V_per_m2": 4.14, "asymmetry": 0.58, "Vzz_axis": "towards a neighbouring Co", "isotope": "59Co", "quadrupole_coupling_size_MHz": 42.0, "highest_NQR_line_MHz": 8.68}}}, "ground_state": {"method": "r²SCAN", "program": "dft", "energy_above_hull_meV_per_atom": 66, "magnetic_order": "antiferromagnetic"}, "notes_on_the_results": {"notes": ["By Löwdin's projections, Co1's d orbitals hold 7.86 electrons, and dxy + dx²−y² − (dxz + dyz)/2 − dz² is −0.12, with z along the axis of Vzz; Co2's d orbitals hold 7.88 electrons, and dxy + dx²−y² − (dxz + dyz)/2 − dz² is +0.17, with z along the axis of Vzz. These counts move charge from anions to cations, so they compare only between sites with like neighbours, and to about 0.03 electron. A positive imbalance makes Vzz more positive, but uneven p orbitals, which aren't counted, often outweigh it.", "At Y1, Y2 and Y3, a coarser mesh of k-points may change the gradient by up to a quarter, or by 0.04 × 10²¹ V/m² where it is small.", "The remaining notes are on the crystal's structure and ground state.", "In its magnetic order, a distortion strains the crystal by up to 0.7% and shifts atoms by up to 0.02 Å, which is averaged out in the structure that is given."]}, "run_times": {"this_property": ["r²SCAN single point with electric field gradients, 2 runs (18 atoms, spin-polarised): 5.3 min (256 k-points) and 7.0 min (528 k-points) on 16 vCPUs (AMD EPYC).", "r²SCAN single point (18 atoms, 256 k-points, spin-polarised): 5.0 min on 16 vCPUs (AMD EPYC).", "Together these used 4.6 vCPU-hours."]}}